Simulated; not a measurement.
{"formula": "Sb2Te3", "space_group": "R-3m", "property": "a dopant's or impurity's charge states, levels and formation energy", "of": {"defect": "Zn on Sb's site"}, "series": ["Guests on Sb's site in Sb2Te3 (R-3m)", "Zn on Sb's site in different crystals"], "results": {"r²SCAN+rVV10": {"method": {"name": "r²SCAN+rVV10 supercell at one k-point, searched from several starting structures in PBEsol, corrected for its size, and set against HSE06's band edges, with the energies of the states that are stable or nearly so from a larger supercell of 95 atoms at four k-points", "program": "VASP 6.6.1 for the supercells and the alignment of the band edges, and our DFT code for the host's permittivities, gap in HSE06 and competing phases, with our own scripts for the search, the relaxations and the size correction", "known_error": "As it's run here, 23 levels of single acceptors were 0.20 eV from measured ones on average, or 48% of their mean depth, and mostly too deep. It gave no value for 1 more, which may be the harder ones. For impurities of all sorts it missed our pass mark in Ge, since it lacked over a fifth of the levels and it often mistook the change from one guest to another: 29 levels were 24% of the gap off on average, and mostly too high. The tests of the method as it's run here weren't blind: the calculation, and our rules for which values count, were refined after results on those cases had been seen, though nothing was fitted to them. With earlier builds and no larger supercell, a blind test missed our pass mark on 15 acceptors, whose depths were 0.20 eV from measured ones on average (75% of the mean depth), and mostly too large. Formation energies were checked only for 8 interstitial 3d metals in Si, and were 0.43 eV (16%) from measured ones on average, and mostly too low.", "formation_energies": "They are VASP's, all lowered by 0.01 eV, which is our DFT code's difference from it on single points at a charge of −1, each with its own elements. That is because VASP's PAW files here are lighter."}, "values": {"host_band_gap_in_HSE06_eV": 0.43, "stable_charges": [0, -1], "transition_levels": [{"charges": "0/-1", "rests_on": "a hydrogen-like model with r²SCAN's band mass", "above_valence_band_eV": 0.0, "below_conduction_band_eV": 0.43, "kind": "shallow acceptor"}], "formation_energy_with_fermi_level_at_valence_band_top_eV": {"0": 0.5, "-1": 0.5}, "formation_energy_with_fermi_level_in_mid_gap_eV": 0.29, "growth_for_these_energies": {"favours_the_defect": "most", "chemical_potentials_from_elements_at_0_K_eV": {"Zn": -1.07, "Sb": -0.33}, "in_equilibrium_with": ["elemental Te", "solid ZnTe from the Materials Project"]}}, "bader_charges": {"method": "Bader's partition of r²SCAN+rVV10's density in our DFT code, on VASP's structures and spins, in units of e. They are usually much smaller than formal charges.", "by_the_cell's_charge": {"−1": {"guest": 0.57, "atom_that_it_replaces": 0.59, "nearest_neighbours": [{"element": "Te", "count": 3, "mean_charge": -0.42, "in_the_perfect_crystal": -0.35}]}}}, "second_code": {"method": "Our DFT code repeated the stable states in r²SCAN+rVV10 as single points on VASP's structures and spins, with its own PAW files and its own energies of the elements. It then searched each for a lower electronic state, with the spin free and the atoms held. The structures, the band edges, any change in a larger supercell and any hydrogen-like estimate are taken from the first calculation, so those aren't checked.", "formation_energy_from_the_elements_in_mid_gap": {"VASP_eV": -0.44, "dft_eV": -0.45, "difference_as_percent": -1.6}, "search_by_charge": {"−1": "It found no state more than 0.05 eV lower."}}}, "HSE06": {"method": {"name": "HSE06 supercell at one k-point, with the atoms relaxed from where r²SCAN+rVV10 left them after a search in PBEsol, and corrected for its size, with r²SCAN+rVV10's changes of energy in a larger supercell of 95 atoms at four k-points", "program": "Our DFT code, after the semilocal runs in VASP 6.6.1, with our own scripts for the search, the relaxations and the size correction", "known_error": "As it's run here, 22 levels of single acceptors were 0.12 eV from measured ones on average, or 29% of their mean depth. It gave no value for 2 more, which may be the harder ones. For impurities of all sorts it missed our pass mark in Ge, since it lacked over a fifth of the levels and it often mistook the change from one guest to another: 30 levels were 24% of the gap off on average, and mostly too high. The tests of the method as it's run here weren't blind: the calculation, and our rules for which values count, were refined after results on those cases had been seen, though nothing was fitted to them."}, "values": {"host_band_gap_eV": 0.47, "stable_charges": [0, -1], "transition_levels": [{"charges": "0/-1", "rests_on": "a hydrogen-like model with r²SCAN's band mass", "above_valence_band_eV": 0.0, "below_conduction_band_eV": 0.47, "kind": "shallow acceptor"}]}}, "DD-RSH-CAM": {"method": {"name": "DD-RSH-CAM supercell at one k-point, with the atoms relaxed from where r²SCAN+rVV10 left them after a search in PBEsol, and corrected for its size, with r²SCAN+rVV10's changes of energy in a larger supercell of 95 atoms at four k-points", "program": "Our DFT code, after the semilocal runs in VASP 6.6.1, with our own scripts for the search, the relaxations and the size correction", "known_error": "As it's run here, 20 levels of single acceptors were 0.53 eV from measured ones on average, or 122% of their mean depth, and mostly too deep. We count that as a miss. It gave no value for 4 more, which may be the harder ones. For impurities of all sorts it missed our pass mark in Ge, since it lacked over a fifth of the levels and it often mistook the change from one guest to another: 30 levels were 23% of the gap off on average, and mostly too high. The tests of the method as it's run here weren't blind: the calculation, and our rules for which values count, were refined after results on those cases had been seen, though nothing was fitted to them."}, "values": {"host_band_gap_eV": 0.28, "stable_charges": [0, -1], "transition_levels": [{"charges": "0/-1", "rests_on": "a hydrogen-like model with r²SCAN's band mass", "above_valence_band_eV": 0.0, "below_conduction_band_eV": 0.28, "kind": "shallow acceptor"}]}}}, "agreement": "The functionals r²SCAN+rVV10, HSE06 and DD-RSH-CAM agree that this defect can turn negative (an acceptor level), and that it is stable at a charge of 0 and −1. A level counts here however deep it is, and needn't dope the crystal. The one level that can be compared is (0/−1): r²SCAN+rVV10, HSE06 and DD-RSH-CAM make it shallow by the same hydrogen-like model, and differ by under 1% of the gap. These results aren't independent: the hybrids start from r²SCAN+rVV10's structures and spins, or from each other's, and try no other charge, and r²SCAN+rVV10 takes HSE06's band edges.", "formation_energy_from_the_elements_in_mid_gap": {"about": "The guest comes from its element at 0 K, and any atom that it replaces returns to its own, so no compound limits their chemical potentials. The Fermi level is in the middle of HSE06's gap, and each method has its own lowest charge there. The elements have r²SCAN's structures and magnetic orders in each method, but for weak moments and moves worth under 0.05 eV, and any change that r²SCAN found in a larger supercell is added in each. Unless it's noted otherwise, the r²SCAN and rev-vdW-DF2 values are VASP's, shifted by our DFT code's difference from it on single points in r²SCAN. The HSE06 value comes from the same code and supercells as its levels, with no dispersion forces. The rev-vdW-DF2 value comes from single points in VASP on r²SCAN's structures and spins, at each charge within 0.5 eV of the lowest in r²SCAN. HSE06's and rev-vdW-DF2's formation energies haven't been checked against measurements.", "r²SCAN+rVV10": {"program": "VASP, shifted towards our DFT code", "charge": -1, "energy_eV": -0.45}, "HSE06": {"program": "our DFT code", "charge": -1, "energy_eV": -0.68, "by_charge_with_fermi_level_at_valence_band_top_eV": {"−1": -0.44}}, "rev-vdW-DF2": {"program": "VASP, shifted towards our DFT code", "charge": -1, "energy_eV": -0.34}, "agreement": {"on_the_sign": "they agree", "spread_eV": 0.34, "spread_as_percent_of_the_mean_size": 69}}, "explaining_quantities": {"about": "These are for the first supercell, and the charges that came out stable, except those whose energy is only an estimate. Each functional relaxes from the last one's structure, and stops once it's predicted to gain under 8 meV more (16 in r²SCAN, after its first step), so distances may be a few hundredths of an Å off its own minimum, or still the last one's. One k-point can split bonds that should be equal, by as much as 6% for a soft centre in a narrow gap, and so a splitting of that size doesn't show a real distortion. A guest's move off its site may be false too. Orbitals are Kohn–Sham ones at the supercell's one k-point, which misses the band edges, and count from that functional's own valence-band top with no correction for the cell's charge, so they aren't transition levels. The nearest atoms needn't all be bonded.", "host_band_edges_on_r²SCAN+rVV10's_structure_with_the_mean_potentials_aligned": {"r²SCAN+rVV10": {"valence_band_top_eV": 0.0, "conduction_band_bottom_eV": 0.26}, "HSE06": {"valence_band_top_eV": -0.16, "conduction_band_bottom_eV": 0.27}}, "host_static_permittivity_in_r²SCAN_principal_values": [32.1, 232.4, 232.4], "r²SCAN+rVV10": {"moments_and_shares": "within VASP's atomic spheres", "nearest_atoms_of_the_replaced_atom_Å": {"Te": [2.98, 3.01, 3.02, 3.16, 3.17, 3.17]}, "by_charge": {"-1": {"nearest_atoms_Å": {"Te": [2.64, 2.64, 2.66, 3.46, 3.52, 3.6]}, "guest_off_its_site_Å": 0.63, "largest_move_of_a_host_atom_Å": 0.15, "the_cell's_moment_μB": 0, "highest_filled_orbital": {"eV": -0.32, "percent_on_the_guest": 1}, "lowest_empty_orbital": {"eV": 0.38, "percent_on_the_guest": 2}}}}, "HSE06": {"moments_and_shares": "Hirshfeld's and Voronoi's, in our DFT code", "nearest_atoms_of_the_replaced_atom_Å": {"Te": [2.97, 3.0, 3.0, 3.15, 3.16, 3.16]}, "by_charge": {"-1": {"nearest_atoms_Å": {"Te": [2.66, 2.66, 2.67, 3.52, 3.57, 3.62]}, "guest_off_its_site_Å": 0.67, "largest_move_of_a_host_atom_Å": 0.14, "the_cell's_moment_μB": 0, "highest_filled_orbital": {"eV": -0.31, "percent_on_the_guest": 1}, "lowest_empty_orbital": {"eV": 0.66, "percent_on_the_guest": 2}}}}, "DD-RSH-CAM": {"moments_and_shares": "Hirshfeld's and Voronoi's, in our DFT code", "nearest_atoms_of_the_replaced_atom_Å": {"Te": [2.98, 3.01, 3.01, 3.16, 3.17, 3.17]}, "by_charge": {"-1": {"nearest_atoms_Å": {"Te": [2.68, 2.68, 2.69, 3.49, 3.55, 3.6]}, "guest_off_its_site_Å": 0.63, "largest_move_of_a_host_atom_Å": 0.14, "the_cell's_moment_μB": 0, "highest_filled_orbital": {"eV": -0.33, "percent_on_the_guest": 1}, "lowest_empty_orbital": {"eV": 0.47, "percent_on_the_guest": 2}}}}}, "structure": {"host": {"relaxed_in": "r²SCAN+rVV10", "relaxed_by": "our DFT code", "cell": {"a": 4.286, "c": 30.922}, "sites": [["Sb", "6c", 0, 0, 0.3973], ["Te", "3a", 0, 0, 0], ["Te", "6c", 0, 0, 0.2145]], "starting_structure": "a measured one from the Crystallography Open Database"}, "defect_in_r²SCAN+rVV10": {"supercell_vectors_Å": [[10.716, -3.712, 0.0], [-4.286, 2.475, -10.307], [0.0, 14.849, 0.0]], "the_16_nearest_atoms_from_the_guest_by_charge_Å": {"-1": [["Te", 2.14, -1.15, 1.03], ["Te", -2.13, -1.18, 1.02], ["Te", 0.02, 2.47, 0.98], ["Te", 0.05, -2.31, -2.57], ["Te", -2.04, 1.28, -2.56], ["Te", 2.14, 1.28, -2.6], ["Sb", -2.07, -3.63, -0.68], ["Sb", -4.23, 0.06, -0.67], ["Sb", 2.17, -3.65, -0.66], ["Sb", -2.11, 3.75, -0.64], ["Sb", 4.31, 0.08, -0.6], ["Sb", 2.18, 3.74, -0.68], ["Te", 0.06, -2.39, 4.04], ["Te", -2.06, 1.32, 4.05], ["Te", 2.21, 1.29, 4.05], ["Te", 0.02, -4.86, 1.07]]}}}, "notes": {"on all the methods": ["Charges from +1 to −1 were calculated, in a supercell of 50 atoms whose images lie 11.3 Å apart. There, at one mean-value k-point, away from Γ, VASP relaxed 20 defect structures with PBEsol, and then, with r²SCAN+rVV10, the best at each charge that the defect held. A relaxation stops, often at its first step in the second functional, once it is predicted to gain under 4 meV more in the first or 8 meV in the second (16 after its first step), and that gain is counted. One that runs out of steps may have up to 50 meV left. The size correction (after Kumagai and Oba) uses a static permittivity of 32 to over 200 by axis. Across a direct gap of only 0.29 eV that permittivity may be too large, and so the correction too small. It may also be unconverged. Of the structures in PBEsol, 4 began from random distortions, at a charge of −1. Where PBEsol left other forms near the best there, the lowest few were relaxed in r²SCAN+rVV10 too. That stage found no clearly lower state that is counted.", "Only the nearest neighbours are listed, so longer bonds may be left out.", "Every value leaves out spin–orbit coupling, which in r²SCAN+rVV10 narrows the host's gap by 0.16 eV (59%).", "The host was relaxed with its symmetry kept. On a coarser k-mesh that both codes took, VASP's gap with the supercell's PAW files differs from our DFT code's in HSE06 by −0.080 eV (−18.4%), and in DD-RSH-CAM by −0.078 eV (−27.9%). The conduction-band bottom is set by our DFT code's gap, so depths below it from VASP's cells would change by as much against VASP's own.", "DD-RSH-CAM's share of exact exchange comes from the electronic permittivity in r²SCAN, and wasn't made self-consistent. Fitted to the screening in the random-phase approximation on r²SCAN's bands, its inverse range is 1.18 Å⁻¹.", "Spin–orbit coupling closes the host's gap in r²SCAN, or nearly does, and may invert its bands, so that gap's change may understate how far the edges move.", "The search can still miss a lower structure. In 91 settled defects of a random sample, twelve further random starting structures at each charge that they held lowered the least energy at some Fermi level by over 0.1 eV in 11, in r²SCAN's first supercell. The median of those falls was 0.4 eV (17% of the gap), and the largest 1.9 eV. Counting unstable charges too, 27 of 424 states fell by over 0.1 eV. This record's values include no such further random structures.", "To scale any error here, 0.1 eV is 23% of this crystal's gap in HSE06. The tests and other runs of ours that the methods' notes cite mostly used earlier builds of the programs."], "on r²SCAN+rVV10": ["Aligned by the mean electrostatic potential, HSE06's valence-band top lies 0.16 eV below r²SCAN+rVV10's, and its conduction-band bottom 0.02 eV above r²SCAN+rVV10's, whose gap is 0.26 eV with the supercell's settings. Unless it is said below, a deep level stays put while those edges move, so its depth changes by that edge's shift.", "With r²SCAN+rVV10, VASP also relaxed the states that are stable or nearly so in a larger supercell, of 95 atoms whose images lie 14.9 Å apart, and corrected them likewise. That changed their energies by +0.01 eV at −1. In that cell they and the perfect crystal were last relaxed with four k-points in place of one, which by itself changed their energies by up to 0.09 eV. The results include those changes, while the structures are the first cell's. Any other charge takes the change of the nearest one that was repeated. Counting from the valence-band top, the first cell alone gave (0/−1) shallow, under 0.01 eV from the valence-band top by a hydrogen-like model.", "The level (0/−1) is shallow: no deeper state of its hole was found by a search that began in PBEsol, and a hydrogen-like model with a calculated band mass of 0.13 free-electron masses binds it by under 0.01 eV.", "At a charge of −1, it has 3 Te at 2.65 Å, where Sb had 6 Te at 3.00 to 3.17 Å (of which 3 Te are now 3.46 to 3.60 Å away), and lies 0.6 Å off the site.", "The chemical potentials rest on energies at 0 K in r²SCAN+rVV10, by our DFT code, of the elements, the host and any competing phases, each relaxed within its symmetry and searched for lower magnetic states in small cells. Those phases were picked from lists of known and predicted crystals by earlier calculations and learned potentials' estimates, so one may have been missed. Unmeasured cells that seem to be only the host with a little of the guest weren't counted."], "on HSE06": ["Our DFT code then relaxed the perfect cell and two of the defect's structures in HSE06, on the same lattice but without dispersion forces. The perfect cell's atoms moved by up to 0.03 Å, which gained 0.04 eV, and the defect's structures were given the same moves beforehand. The valence-band top and the gap of 0.47 eV are HSE06's by our DFT code for the crystal's own cell, whose atoms were relaxed likewise, but on a k-mesh and with its symmetry kept. That widened the gap by 0.04 eV.", "At each structure's end our DFT code searched for a lower electronic state, with the net spin free. The atoms were held in that search, so it can miss a state that is lower only once they have moved. For the states that count it found none more than 0.03 eV lower.", "With r²SCAN+rVV10, VASP also relaxed the states that are stable or nearly so in a larger supercell, of 95 atoms whose images lie 14.9 Å apart, and corrected them likewise. That changed their energies by +0.01 eV at −1. In that cell they and the perfect crystal were last relaxed with four k-points in place of one, which by itself changed their energies by up to 0.09 eV. HSE06 wasn't run in that cell, and its energies at those charges are given the same changes. Any other charge takes the change of the nearest one that was repeated.", "As the Fermi level rises through the gap, the defect's charge goes from 0 to −1. (0/−1) is shallow: no deeper state of its hole was found, and a hydrogen-like model with a calculated band mass of 0.13 free-electron masses binds it by under 0.01 eV. No positive state was found to be stable in the gap.", "Counting from the valence-band top, the study from r²SCAN+rVV10's energies, in HSE06's gap of 0.43 eV on r²SCAN's structure, has (0/−1) shallow, under 0.01 eV from the valence-band top by a hydrogen-like model.", "At a charge of −1, it has 3 Te at 2.66 Å, where Sb had 6 Te at 2.99 to 3.16 Å (of which 3 Te are now 3.52 to 3.62 Å away), and lies 0.7 Å off the site.", "In HSE06 some of the charge is in a band at a charge of 0, so that state is left out.", "The defect's own relaxation in HSE06 gained 0.03 eV at −1.", "These further numbers aren't settled. A state at a charge of 0 isn't counted, since some of the charge is in a band. If it is counted, then by HSE06's own states, at 0 and −1, (0/−1) lies 0.18 eV inside the valence band. The energy of so spread a hole depends on the cell. At its one k-point, the perfect crystal's highest filled level lies 0.29 eV below the valence-band top, and the hole gains up to 0.08 eV by exchange with itself.", "A shallow level's depth isn't the hybrid's own, since the model takes the mass and permittivity that the study in r²SCAN used."], "on DD-RSH-CAM": ["Our DFT code then relaxed the perfect cell and two of the defect's structures in DD-RSH-CAM, on the same lattice but without dispersion forces. The perfect cell's atoms moved by up to 0.01 Å, which gained 0.00 eV, and the defect's structures were given the same moves beforehand. The valence-band top and the gap of 0.28 eV are DD-RSH-CAM's by our DFT code for the crystal's own cell, whose atoms were relaxed likewise, but on a k-mesh and with its symmetry kept. That hardly changed the gap. DD-RSH-CAM's share of exact exchange falls from 100% at short range to 3% at long range, which is the inverse of the crystal's electronic permittivity, and is half way between at 0.4 Å.", "At each structure's end our DFT code searched for a lower electronic state, with the net spin free. The atoms were held in that search, so it can miss a state that is lower only once they have moved. For the states that count it found none more than 0.03 eV lower.", "With r²SCAN+rVV10, VASP also relaxed the states that are stable or nearly so in a larger supercell, of 95 atoms whose images lie 14.9 Å apart, and corrected them likewise. That changed their energies by +0.01 eV at −1. In that cell they and the perfect crystal were last relaxed with four k-points in place of one, which by itself changed their energies by up to 0.09 eV. DD-RSH-CAM wasn't run in that cell, and its energies at those charges are given the same changes. Any other charge takes the change of the nearest one that was repeated.", "As the Fermi level rises through the gap, the defect's charge goes from 0 to −1. (0/−1) is shallow: no deeper state of its hole was found, and a hydrogen-like model with a calculated band mass of 0.13 free-electron masses binds it by under 0.01 eV. No positive state was found to be stable in the gap.", "Counting from the valence-band top, the study from r²SCAN+rVV10's energies, in HSE06's gap of 0.4 eV, has (0/−1) shallow, under 0.01 eV from the valence-band top by a hydrogen-like model.", "At a charge of −1, it has 3 Te at 2.69 Å, where Sb had 6 Te at 2.99 to 3.17 Å (of which 3 Te are now 3.49 to 3.60 Å away), and lies 0.6 Å off the site.", "In DD-RSH-CAM some of the charge is in a band at a charge of 0, so that state is left out.", "The defect's own relaxation in DD-RSH-CAM gained 0.03 eV at −1.", "These further numbers aren't settled. A state at a charge of 0 isn't counted, since some of the charge is in a band. If it is counted, then by DD-RSH-CAM's own states, at 0 and −1, (0/−1) lies 0.25 eV inside the valence band. The energy of so spread a hole depends on the cell. At its one k-point, the perfect crystal's highest filled level lies 0.30 eV below the valence-band top, and the hole gains up to 0.05 eV by exchange with itself.", "A shallow level's depth isn't the hybrid's own, since the model takes the mass and permittivity that the study in r²SCAN used."]}, "run_times": ["HSE06 single point, with a search for lower states, in our DFT code (50 atoms): 730 s on 8 vCPUs (Intel Xeon).", "HSE06 relaxation, with a search for lower states, in our DFT code, 3 runs (50 atoms): 315 to 803 s each on 8 vCPUs (AMD EPYC, Intel Xeon).", "HSE06 band edges of the host in our DFT code (5 atoms): 8 s on 16 vCPUs (AMD EPYC).", "HSE06 relaxation of the host's own cell in our DFT code (5 atoms): 22 s on 8 vCPUs (Intel Xeon).", "HSE06 band edges of the host in our DFT code (5 atoms): 18 s on 8 vCPUs (Intel Xeon).", "DD-RSH-CAM single point, with a search for lower states, in our DFT code (50 atoms): 421 s on 8 vCPUs (AMD EPYC).", "DD-RSH-CAM relaxation, with a search for lower states, in our DFT code, 3 runs (50 atoms): 469 to 748 s each on 8 vCPUs (AMD EPYC, Intel Xeon).", "DD-RSH-CAM band edges of the host in our DFT code (5 atoms): 7 s on 16 vCPUs (AMD EPYC).", "DD-RSH-CAM relaxation of the host's own cell in our DFT code (5 atoms): 43 s on 8 vCPUs (Intel Xeon).", "DD-RSH-CAM band edges of the host in our DFT code (5 atoms): 16 s on 8 vCPUs (AMD EPYC).", "HSE06 single point of a reference in our DFT code, 2 runs (2 atoms): 15 to 18 s each on 8 vCPUs (AMD EPYC).", "r²SCAN+rVV10 single point, with a search for lower states, in our DFT code, 2 runs (50 atoms): 67 to 100 s each on 8 vCPUs (AMD EPYC, Intel Xeon).", "r²SCAN+rVV10 single point of a reference in our DFT code, 2 runs (2 atoms): 5 to 6 s each on 8 vCPUs (AMD EPYC, Intel Xeon)."]}